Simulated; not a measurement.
{"series": "Selective deposition: Hf(NMe₂)₄ [tetrakis(dimethylamido)hafnium] on a layer of each inhibitor on bare Ta(110)", "what_changes": "the inhibitor", "about": "These values are gathered from the members' own records, and the series may have further members that aren't given here. A pair of members is compared in the methods that have both. The methods disagree on it if two put it in opposite orders, each by more than any stated margin, and it's otherwise too close to tell if one is within that margin. Signs are counted likewise. A percentage is null where the mean size is within the margin. Agreement between methods doesn't show that they're right.", "quantities": [{"quantity": "the whole precursor's adsorption energy on the full layer, in eV", "methods_and_checks": ["Plane-wave PAW DFT on slabs in the DFT code. Learned potentials proposed the structures, r²SCAN+rVV10 converged them, and any other method is a single point on those. Energies have no zero-point terms. Each member has the fastest of its searched reactions, by transition-state theory at 250 °C and 10 Pa, so the sort can change along the series. A product can fall back until its by-product leaves, or until a further step uses it up, which is assumed to take a second. An H atom that splits off an arriving molecule on a metal is assumed not to return. The layer is one packing in a small periodic cell, on an ideal slab, and a missing molecule repeats in every cell. A real layer has a range of gaps, and boundaries and dirt, and can spread aside to make room. A co-reactant can also change it, as by hydrolysing a silane's remaining ligands. So these numbers don't say whether a real film grows. No barrier in a layer has been checked against a measurement. Forty cases on layers were searched again, from another seed and with twice the effort. In r²SCAN+rVV10, 76 bound states moved by 0.06 eV on average (5% of the binding), and three were lower by 0.2 to 0.9 eV. 126 reactions' tops moved by 0.15 eV (13% of their mean distance from the gas's level): 12 were lower by 0.2 to 1.3 eV, and 14 higher by 0.2 to 1.0. So the fastest rate at 250 °C moved over a hundredfold on 17 of 75 faces. Both searches share their potentials and their rules for sites, and can miss the same path. These are calculated steps on ideal slabs, and no forecast of whether or where a film grows, even where the methods agree. A rule that we built on such steps called 22 of 50 published cases of selective deposition rightly (44%), where always saying “no selectivity” gets 25."], "members": [{"member": "BuSH [butanethiol]", "r²SCAN+rVV10": -0.65, "rev-vdW-DF2": -0.52, "optB88-vdW": -0.81}, {"member": "SiMe₃(NMe₂) [(dimethylamino)trimethylsilane]", "r²SCAN+rVV10": -0.92, "rev-vdW-DF2": -0.82, "optB88-vdW": -1.16}, {"member": "aniline", "r²SCAN+rVV10": -0.95, "rev-vdW-DF2": -0.8, "optB88-vdW": -1.09}], "agreement": {"margin": 0.1, "all methods": {"on_each_member's_sign": {"agree": 3, "disagree": 0}, "on_each_pair's_order": {"agree": 2, "disagree": 0, "too_close_to_tell": 1}}, "rev-vdW-DF2 against r²SCAN+rVV10": {"on_each_member's_sign": {"agree": 3, "disagree": 0}, "on_each_pair's_order": {"agree": 2, "disagree": 0, "too_close_to_tell": 1}, "mean_difference": 0.127, "mean_absolute_difference_as_percent_of_the_mean_size": 15.1, "mean_absolute_difference_in_changes_between_members_as_percent_of_their_mean_size": 16.7}, "optB88-vdW against r²SCAN+rVV10": {"on_each_member's_sign": {"agree": 3, "disagree": 0}, "on_each_pair's_order": {"agree": 2, "disagree": 0, "too_close_to_tell": 1}, "mean_difference": -0.18, "mean_absolute_difference_as_percent_of_the_mean_size": 21.4, "mean_absolute_difference_in_changes_between_members_as_percent_of_their_mean_size": 33.3}}}, {"quantity": "the energy of the fastest reaction's top on the full layer, from the reactants, in eV", "methods_and_checks": ["Plane-wave PAW DFT on slabs in the DFT code. Learned potentials proposed the structures, r²SCAN+rVV10 converged them, and any other method is a single point on those. Energies have no zero-point terms. Each member has the fastest of its searched reactions, by transition-state theory at 250 °C and 10 Pa, so the sort can change along the series. A product can fall back until its by-product leaves, or until a further step uses it up, which is assumed to take a second. An H atom that splits off an arriving molecule on a metal is assumed not to return. The layer is one packing in a small periodic cell, on an ideal slab, and a missing molecule repeats in every cell. A real layer has a range of gaps, and boundaries and dirt, and can spread aside to make room. A co-reactant can also change it, as by hydrolysing a silane's remaining ligands. So these numbers don't say whether a real film grows. No barrier in a layer has been checked against a measurement. Forty cases on layers were searched again, from another seed and with twice the effort. In r²SCAN+rVV10, 76 bound states moved by 0.06 eV on average (5% of the binding), and three were lower by 0.2 to 0.9 eV. 126 reactions' tops moved by 0.15 eV (13% of their mean distance from the gas's level): 12 were lower by 0.2 to 1.3 eV, and 14 higher by 0.2 to 1.0. So the fastest rate at 250 °C moved over a hundredfold on 17 of 75 faces. Both searches share their potentials and their rules for sites, and can miss the same path. These are calculated steps on ideal slabs, and no forecast of whether or where a film grows, even where the methods agree. A rule that we built on such steps called 22 of 50 published cases of selective deposition rightly (44%), where always saying “no selectivity” gets 25."], "members": [{"member": "BuSH [butanethiol]", "note": "Hf(NMe₂)₄ → C₈H₂₃HfN₄* + H*, by C–H scission. Its top is a constrained structure, and no saddle.", "r²SCAN+rVV10": 4.51, "rev-vdW-DF2": 4.98, "optB88-vdW": 4.69}, {"member": "SiMe₃(NMe₂) [(dimethylamino)trimethylsilane]", "note": "Hf(NMe₂)₄ → C₈H₂₃HfN₄* + H*, by C–H scission.", "r²SCAN+rVV10": -0.14, "rev-vdW-DF2": 0.12, "optB88-vdW": -0.13}, {"member": "aniline", "note": "[C₆H₅N]H* + Hf(NMe₂)₄ → [C₆H₅N]Hf(NMe₂)₃* + HNMe₂, where the inhibitor's group is in square brackets.", "r²SCAN+rVV10": 0.29, "rev-vdW-DF2": 0.53, "optB88-vdW": 0.2}], "agreement": {"margin": 0.1, "all methods": {"on_each_member's_sign": {"agree": 2, "disagree": 1}, "on_each_pair's_order": {"agree": 3, "disagree": 0}}, "rev-vdW-DF2 against r²SCAN+rVV10": {"on_each_member's_sign": {"agree": 2, "disagree": 1}, "on_each_pair's_order": {"agree": 3, "disagree": 0}, "mean_difference": 0.323, "mean_absolute_difference_as_percent_of_the_mean_size": 19.6, "mean_absolute_difference_in_changes_between_members_as_percent_of_their_mean_size": 4.9}, "optB88-vdW against r²SCAN+rVV10": {"on_each_member's_sign": {"agree": 3, "disagree": 0}, "on_each_pair's_order": {"agree": 3, "disagree": 0}, "mean_difference": 0.0333, "mean_absolute_difference_as_percent_of_the_mean_size": 5.7, "mean_absolute_difference_in_changes_between_members_as_percent_of_their_mean_size": 5.8}}}, {"quantity": "the whole precursor's adsorption energy on the layer with one molecule missing, in eV", "methods_and_checks": ["Plane-wave PAW DFT on slabs in the DFT code. Learned potentials proposed the structures, r²SCAN+rVV10 converged them, and any other method is a single point on those. Energies have no zero-point terms. Each member has the fastest of its searched reactions, by transition-state theory at 250 °C and 10 Pa, so the sort can change along the series. A product can fall back until its by-product leaves, or until a further step uses it up, which is assumed to take a second. An H atom that splits off an arriving molecule on a metal is assumed not to return. The layer is one packing in a small periodic cell, on an ideal slab, and a missing molecule repeats in every cell. A real layer has a range of gaps, and boundaries and dirt, and can spread aside to make room. A co-reactant can also change it, as by hydrolysing a silane's remaining ligands. So these numbers don't say whether a real film grows. No barrier in a layer has been checked against a measurement. Forty cases on layers were searched again, from another seed and with twice the effort. In r²SCAN+rVV10, 76 bound states moved by 0.06 eV on average (5% of the binding), and three were lower by 0.2 to 0.9 eV. 126 reactions' tops moved by 0.15 eV (13% of their mean distance from the gas's level): 12 were lower by 0.2 to 1.3 eV, and 14 higher by 0.2 to 1.0. So the fastest rate at 250 °C moved over a hundredfold on 17 of 75 faces. Both searches share their potentials and their rules for sites, and can miss the same path. These are calculated steps on ideal slabs, and no forecast of whether or where a film grows, even where the methods agree. A rule that we built on such steps called 22 of 50 published cases of selective deposition rightly (44%), where always saying “no selectivity” gets 25."], "members": [{"member": "BuSH [butanethiol]", "r²SCAN+rVV10": -0.65, "rev-vdW-DF2": -0.57, "optB88-vdW": -0.88}, {"member": "SiMe₃(NMe₂) [(dimethylamino)trimethylsilane]", "r²SCAN+rVV10": -2.3, "rev-vdW-DF2": -1.66, "optB88-vdW": -1.78}, {"member": "aniline", "r²SCAN+rVV10": -0.89, "rev-vdW-DF2": -0.45, "optB88-vdW": -0.69}], "agreement": {"margin": 0.1, "all methods": {"on_each_member's_sign": {"agree": 3, "disagree": 0}, "on_each_pair's_order": {"agree": 2, "disagree": 1}}, "rev-vdW-DF2 against r²SCAN+rVV10": {"on_each_member's_sign": {"agree": 3, "disagree": 0}, "on_each_pair's_order": {"agree": 2, "disagree": 1}, "mean_difference": 0.387, "mean_absolute_difference_as_percent_of_the_mean_size": 30.2, "mean_absolute_difference_in_changes_between_members_as_percent_of_their_mean_size": 33.9}, "optB88-vdW against r²SCAN+rVV10": {"on_each_member's_sign": {"agree": 3, "disagree": 0}, "on_each_pair's_order": {"agree": 2, "disagree": 1}, "mean_difference": 0.163, "mean_absolute_difference_as_percent_of_the_mean_size": 24.7, "mean_absolute_difference_in_changes_between_members_as_percent_of_their_mean_size": 45.5}}}, {"quantity": "the energy of the fastest reaction's top on the layer with one molecule missing, from the reactants, in eV", "methods_and_checks": ["Plane-wave PAW DFT on slabs in the DFT code. Learned potentials proposed the structures, r²SCAN+rVV10 converged them, and any other method is a single point on those. Energies have no zero-point terms. Each member has the fastest of its searched reactions, by transition-state theory at 250 °C and 10 Pa, so the sort can change along the series. A product can fall back until its by-product leaves, or until a further step uses it up, which is assumed to take a second. An H atom that splits off an arriving molecule on a metal is assumed not to return. The layer is one packing in a small periodic cell, on an ideal slab, and a missing molecule repeats in every cell. A real layer has a range of gaps, and boundaries and dirt, and can spread aside to make room. A co-reactant can also change it, as by hydrolysing a silane's remaining ligands. So these numbers don't say whether a real film grows. No barrier in a layer has been checked against a measurement. Forty cases on layers were searched again, from another seed and with twice the effort. In r²SCAN+rVV10, 76 bound states moved by 0.06 eV on average (5% of the binding), and three were lower by 0.2 to 0.9 eV. 126 reactions' tops moved by 0.15 eV (13% of their mean distance from the gas's level): 12 were lower by 0.2 to 1.3 eV, and 14 higher by 0.2 to 1.0. So the fastest rate at 250 °C moved over a hundredfold on 17 of 75 faces. Both searches share their potentials and their rules for sites, and can miss the same path. These are calculated steps on ideal slabs, and no forecast of whether or where a film grows, even where the methods agree. A rule that we built on such steps called 22 of 50 published cases of selective deposition rightly (44%), where always saying “no selectivity” gets 25."], "members": [{"member": "BuSH [butanethiol]", "note": "Hf(NMe₂)₄ → C₈H₂₃HfN₄* + H*, by C–H scission. Its product has a HfC₈H₂₃N₄ with no bond to the face or the layer. Whether that would stay wasn't calculated.", "r²SCAN+rVV10": 2.12, "rev-vdW-DF2": 2.4, "optB88-vdW": 1.96}, {"member": "SiMe₃(NMe₂) [(dimethylamino)trimethylsilane]", "note": "Hf(NMe₂)₄ → C₈H₂₃HfN₄* + H*, by C–H scission.", "r²SCAN+rVV10": -2.0, "rev-vdW-DF2": -1.35, "optB88-vdW": -1.4}, {"member": "aniline", "note": "Hf(NMe₂)₄ → C₈H₂₃HfN₄* + H*, by C–H scission.", "r²SCAN+rVV10": -0.53, "rev-vdW-DF2": 0.04, "optB88-vdW": -0.05}], "agreement": {"margin": 0.1, "all methods": {"on_each_member's_sign": {"agree": 2, "disagree": 0, "too_close_to_tell": 1}, "on_each_pair's_order": {"agree": 3, "disagree": 0}}, "rev-vdW-DF2 against r²SCAN+rVV10": {"on_each_member's_sign": {"agree": 2, "disagree": 0, "too_close_to_tell": 1}, "on_each_pair's_order": {"agree": 3, "disagree": 0}, "mean_difference": 0.5, "mean_absolute_difference_as_percent_of_the_mean_size": 32.3, "mean_absolute_difference_in_changes_between_members_as_percent_of_their_mean_size": 9.0}, "optB88-vdW against r²SCAN+rVV10": {"on_each_member's_sign": {"agree": 2, "disagree": 0, "too_close_to_tell": 1}, "on_each_pair's_order": {"agree": 3, "disagree": 0}, "mean_difference": 0.307, "mean_absolute_difference_as_percent_of_the_mean_size": 26.7, "mean_absolute_difference_in_changes_between_members_as_percent_of_their_mean_size": 18.4}}}]}